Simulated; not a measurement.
{"formula": "TiBr2", "space_group": "P6_3mc", "property": "a calculation that gave no result", "of": {"calculation": "magnetocrystalline anisotropy", "settings": {"functional": "r2SCAN", "self-consistent": false}}, "method": {"name": "magnetocrystalline anisotropy, for the crystal as relaxed in r²SCAN+U+rVV10 (U = 1.4 eV on Ti)", "program": "dft"}, "notes": ["The remaining notes are on the crystal's structure and ground state.", "In our tests on five chlorides and bromides, the gap in r²SCAN with a U was up to 1.5 eV too narrow.", "r²SCAN+U+rVV10 can choose the wrong magnetic order, or give one to a crystal that really has none."], "caution": "The crystal's structure or ground state is in some doubt; see the notes after the results.", "structure": {"cell": {"a": 3.893, "c": 12.475}, "sites": [["Ti", "2b", "1/3", "2/3", 0], ["Br", "2a", 0, 0, 0.1218], ["Br", "2b", "1/3", "2/3", 0.3783]], "relaxed_in": "r²SCAN+U+rVV10 (U = 1.4 eV on Ti)", "starting_structure": "a calculated one from the Open Quantum Materials Database"}, "ground_state": {"method": "r²SCAN+U+rVV10", "program": "dft", "energy_above_hull_meV_per_atom": 0, "magnetic_order": "antiferromagnetic"}, "notes_on_the_results": {"notes": ["The anisotropy is not settled, since the spins' response to spin–orbit coupling comes out unstable. An unstable response may be the method's fault, or the calculated collinear order may be no minimum.", "The remaining notes are on the crystal's structure and ground state.", "The crystal's relaxation moved far from the starting structure.", "The crystal's relaxation began in space group Pmn2_1 with 12 atoms in the primitive cell, and ended within 0.03 Å of the higher symmetry of space group P6_3mc.", "The lowest calculated mixture of competing phases rests on the fitted energy of Ti, with which that metal's compounds are usually off by 0.1 eV for each of its atoms, and seldom by over 0.3. Alloys and other metal-rich compounds of Ti are left out in r²SCAN+U+rVV10, and one of them might lower the mixture."]}, "run_times": {"this_calculation": ["r²SCAN single point with force-theorem magnetic anisotropy, stopped by an error, 3 runs (12 atoms, 30 k-points, spin-polarised): 46 to 81 s each on 16 vCPUs (Intel Xeon), summing to 3.1 min."]}}